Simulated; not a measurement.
{"formula": "La2Au3Ga6", "space_group": "P-62m", "property": "orbital make-up of the electronic states", "method": {"name": "r²SCAN, with Löwdin's projections of the states", "program": "our DFT code", "known_error": "In our tests on 61 crystals, our DFT code and VASP agreed within 0.05 eV on a centre and 1 point on a share nine times in ten, but another choice of orbitals often changes a share by 10 to 60% of itself, and typically moves a centre by 0.1 eV, or by 0.3 for an early metal's d and 0.7 for a metal's p."}, "notes": ["Our DFT code projects the states on free atoms' orbitals, made orthogonal by Löwdin's method, and our own script averages over energy, so counts and shares are approximate.", "A shell's centre is the mean energy of the middle 80% of its filled states, over all its element's atoms, and its marks are the means around their 10% and 90% points. Its count includes its share of the bonds, so a formally empty shell has one too.", "Energies are from the Fermi level, and states are counted down to −12 eV, or −17 for La 5d, Ga 4s and Ga 4p. A shell may have gaps between its marks, so its centre is a mean and needn't be a level. Weight in a distant band can pull a mark far out, and the centre too.", "Densities of states are of both spins, and are converged to about 5%, except beside narrow peaks and in dips. Those at the Fermi level are averaged over about 0.1 eV, so beside a steep edge they take in its tail.", "The rest of the states lies in shells that aren't named, such as most elements' outer s, or in no orbital, as between the atoms. Most metals' empty p shells aren't projected on, so their neighbours' counts and shares take in part of that weight.", "The d shell of La is wide enough to take in part of the neighbours' states, so its weight in the filled states and at the Fermi level can be too high.", "The f shell of La is empty in the free atom, so its count is mixed in from other states, and its weight in the filled states and at the Fermi level depends much on the projection.", "These states are calculated without spin–orbit coupling, which would split Au 5d."], "values": {"filled_shells": {"La 5d": {"electrons_per_atom": 2.1, "centre_eV": -2.5, "lower_mark_eV": -6.8, "upper_mark_eV": -0.2}, "La 4f": {"electrons_per_atom": 0.2, "centre_eV": -1.78, "lower_mark_eV": -5.6, "upper_mark_eV": -0.1}, "Au 5d": {"electrons_per_atom": 9.5, "centre_eV": -5.28, "lower_mark_eV": -6.3, "upper_mark_eV": -3.9}, "Ga 4s": {"electrons_per_atom": 1.2, "centre_eV": -6.26, "lower_mark_eV": -9.5, "upper_mark_eV": -1.9}, "Ga 4p": {"electrons_per_atom": 2.2, "centre_eV": -3.13, "lower_mark_eV": -7.7, "upper_mark_eV": -0.4}}, "states_at_the_fermi_level_per_eV_per_atom": 0.49, "mean_states_per_eV_per_atom_in_ranges_from_the_fermi_level": {"−1.5 to 0 eV": 0.52, "−0.3 to 0 eV": 0.56, "0 to 0.3 eV": 0.36, "0 to 1.5 eV": 0.3}, "shares_at_the_fermi_level_percent": {"Ga 4p": 49, "La 5d": 32, "Au 5d": 5, "Ga 4s": 4, "La 4f": 4, "the rest": 7}, "states_at_the_fermi_level_per_eV_per_atom_of_its_element": {"La 5d": 0.88, "La 4f": 0.1, "Au 5d": 0.082, "Ga 4s": 0.035, "Ga 4p": 0.44}}, "structure": {"cell": {"a": 7.822, "c": 4.356}, "sites": [["La", "2c", "1/3", "2/3", 0], ["Au", "3g", 0.3629, 0, 0.5], ["Ga", "3f", 0.189, 0, 0], ["Ga", "3g", 0.6914, 0, 0.5]], "relaxed_in": "r²SCAN", "starting_structure": "a calculated one from the Alexandria database"}, "ground_state": {"method": "r²SCAN", "program": "our DFT code", "energy_above_hull_meV_per_atom": 54, "magnetic_order": "none"}, "notes_on_the_results": {"notes": ["Within 1.5 eV of the Fermi level the density of states, per eV and atom and averaged over about 0.1 eV, is highest (0.59) at −0.10 eV. It stays above half of that from −2.18 to +0.62 eV, which reaches beyond those 1.5 eV. Within 1.5 eV of the Fermi level it is lowest (0.19) at +1.20 eV."]}, "run_times": {"this_property": ["Our DFT code, r²SCAN single point with density of states (11 atoms, 288 k-points, 1,500-point k-mesh for the density of states): 37 s on 16 vCPUs (AMD EPYC)."]}}